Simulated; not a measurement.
{"material": "amorphous SiO₂/largely crystalline HfO₂ with an oxide layer of 50% Mg and 50% Y", "family": "dipole layers between amorphous silica and largely crystalline hafnia", "design": {"dopant": "Mg", "codopant": "Y", "share": 50}, "added_cations_1e14_per_cm2": {"Mg": 3.63, "Y": 3.63}, "method": "Learned potentials made this structure. NEP89 quenched the two films, and PET-MAD relaxed them, and then, with every mass set to 25 u, melted the middle of the stack at 5000 K, held it at 3200 K for 4.5 ps, cooled it to 1400 K in 9 ps and then to 100 K, and relaxed it. r²SCAN at 500 eV (PAW, Γ point, dipole correction) then relaxed it for up to 12 steps, towards 0.12 eV/Å. Atoms tagged 0 stayed where the potentials put them, and those tagged 2 moved as one body. The undoped stacks' and crystalline oxides' values were calculated beforehand in the DFT code, with the same PAW files. A threshold shift is the vacuum step of a blank, which is the same stack with a layer of HfO₂, less this stack's.", "check_against_measurements": "This method missed its check: for six elements, differences between mean shifts were 0.32 V off, where 0.25 was allowed and predicting no change gives 0.44. That supports a large change's direction, and not its size. The other quantities are unchecked. Measured with Y alone, in other stacks: −0.14 V for 0.1 nm of its oxide, and −0.22 V for 0.7 nm (Zheng et al., IEEE Transactions on Electron Devices, 2022).", "limits": "There is no silicon channel, gate metal or fixed charge, and the layer was put at the interface by hand. The potentials have no explicit long-range electrostatics. PET-MAD's energies favour large dipoles more than r²SCAN's do, so it probably exaggerates differences between layers. The slab's free faces can set its gap. The melt's height is fixed by an assumed volume for each oxide, which the added thickness mostly repeats.", "note": "This is one small glass. Its step scatters from glass to glass by 0.6 to 1.2 V, depending on the layer, so only the mean of many is a prediction. A state's shares are as the DFT code divides it among the atoms, and another division would give other shares.", "zero_of_the_shifts": "The blank only adds HfO₂ to HfO₂, which should shift nothing, yet its vacuum step lies 0.26 ± 0.05 V from that of the stack with no layer, for an unknown cause. So the zero of these shifts is unsure by about that much, and those from the blank were mostly more negative than the measured ones.", "threshold_shift_of_all_cells_V": {"mean": -0.422, "standard_error": 0.072, "cells": 128, "mean_from_the_stack_with_no_layer": -0.158}, "r2SCAN": {"vacuum_step_hafnia_less_silica_eV": 0.037, "slab_gap_eV": 2.324, "highest_filled_state_shares": {"O": 0.95, "Si": 0.0, "Hf": 0.05, "Mg": 0.0, "Y": 0.0}, "lowest_empty_state_shares": {"O": 0.5, "Si": 0.49, "Hf": 0.0, "Mg": 0.02, "Y": 0.0}, "threshold_shift_V": -0.987, "largest_force_left_eV_per_angstrom": 0.506, "dopants": {"Mg": {"effective_coordination_number": 4.04, "oxygen_bond_angstrom": 2.003, "share_of_its_oxygens_on_Si": 0.57, "share_of_its_oxygens_on_Hf": 0.43}, "Y": {"effective_coordination_number": 5.73, "oxygen_bond_angstrom": 2.296, "share_of_its_oxygens_on_Si": 0.45, "share_of_its_oxygens_on_Hf": 0.7}}, "Si_O_Si_bridges": 40, "oxygens_on_one_Si": 15, "O_O_bonds": 0}, "structure_from_the_learned_potentials": {"cell_angstrom": [10.5, 10.5, 29.0], "elements": "O O O O Si O O Si O O O Si O O Si O O Si O O O O O O O O O O Si O Si O Si O O Si O Si O O O O Si O Si O O Si O O Si Si Si O O Si O O O O O Si Si O Si Si O Si Si Si O O O O O O O O O O Hf Hf Hf Hf Hf O Hf O O Hf Hf O O O O O O O O Hf O O O Hf Hf O Hf O O Hf Hf O Hf O O Hf O O O O O O Hf O O Hf Hf Hf O O Hf Hf Hf O Hf O O O O O O O O O Mg Mg Mg Y O O O O Y O Mg O Y O O O O Y", "tags": "010000101011000010001100101101100111011101101010101010001111111000110110212121212221211122121222221122121221111222212111122112112111222211111221111111111111111111", "positions_angstrom": [[1.927, 1.31, 7.816], [6.314, 9.364, 16.059], [3.949, 4.829, 6.045], [0.362, 1.265, 5.695], [1.901, 1.433, 6.183], [4.692, 8.739, 5.561], [6.297, 2.102, 15.302], [2.369, 4.428, 6.175], [10.103, 0.731, 12.129], [0.579, 6.617, 7.618], [0.709, 7.093, 10.866], [5.334, 4.64, 12.144], [9.398, 4.539, 7.396], [5.057, 4.369, 8.245], [8.849, 8.543, 6.24], [2.846, 0.21, 5.669], [1.828, 6.659, 13.233], [0.757, 1.27, 8.932], [10.086, 7.746, 5.519], [2.122, 8.178, 6.04], [0.103, 1.596, 14.696], [6.261, 4.308, 13.443], [7.41, 8.107, 5.608], [7.438, 3.297, 8.621], [5.069, 2.333, 9.683], [5.612, 6.641, 6.854], [5.041, 7.859, 9.673], [3.206, 8.052, 11.464], [5.364, 5.053, 6.814], [9.963, 3.191, 12.736], [3.413, 2.271, 12.878], [6.166, 9.104, 7.679], [8.04, 3.655, 7.144], [1.817, 2.094, 12.634], [10.386, 5.036, 9.703], [8.988, 8.318, 9.365], [9.86, 1.13, 8.128], [0.202, 10.08, 11.204], [4.216, 1.185, 11.964], [0.536, 2.494, 9.885], [2.357, 2.89, 5.621], [8.668, 6.945, 10.024], [6.647, 3.652, 14.915], [6.804, 4.389, 6.333], [0.276, 1.891, 13.106], [1.598, 4.3, 7.63], [5.793, 8.694, 12.093], [5.981, 8.136, 6.371], [6.804, 1.101, 11.32], [1.528, 5.65, 5.42], [5.328, 1.147, 10.756], [9.491, 1.085, 6.541], [5.969, 3.6, 9.348], [8.904, 10.156, 6.089], [3.611, 9.394, 7.867], [0.962, 7.053, 6.101], [9.221, 5.393, 11.956], [0.946, 9.098, 12.23], [9.267, 9.45, 10.419], [1.03, 10.428, 9.871], [6.218, 4.31, 10.785], [7.751, 9.138, 15.187], [4.814, 7.721, 11.318], [8.875, 8.168, 7.814], [4.966, 9.235, 8.758], [0.256, 5.11, 8.134], [4.956, 6.19, 11.914], [9.906, 6.161, 10.808], [3.306, 9.262, 6.267], [1.759, 7.681, 12.024], [5.013, 10.396, 9.8], [8.444, 2.309, 6.32], [2.601, 6.638, 23.518], [6.078, 0.245, 19.953], [2.597, 1.388, 23.521], [2.565, 7.283, 16.078], [6.099, 9.078, 23.576], [7.817, 0.428, 17.921], [4.346, 1.428, 21.567], [7.9, 3.086, 17.765], [9.6, 5.266, 22.046], [4.349, 2.681, 23.151], [0.85, 7.93, 23.148], [1.598, 5.888, 15.076], [7.848, 7.93, 23.148], [4.897, 0.564, 17.716], [0.761, 6.914, 19.391], [7.62, 5.708, 17.876], [7.848, 1.43, 21.566], [0.849, 2.68, 23.149], [0.736, 1.517, 19.385], [2.6, 9.078, 23.58], [9.572, 8.08, 19.612], [0.851, 4.152, 21.76], [0.845, 1.429, 21.565], [2.6, 3.829, 23.578], [9.598, 6.634, 23.518], [7.846, 6.68, 21.564], [10.26, 5.675, 15.062], [2.638, 8.745, 17.317], [6.097, 6.637, 23.518], [9.599, 3.826, 23.572], [4.654, 8.258, 17.714], [2.602, 0.016, 22.052], [9.518, 9.515, 18.05], [6.099, 1.388, 23.521], [6.099, 5.267, 22.047], [6.214, 2.762, 19.701], [0.795, 5.504, 17.945], [7.871, 6.919, 19.502], [4.48, 1.555, 19.416], [7.849, 9.403, 21.76], [6.099, 0.017, 22.051], [9.6, 9.074, 23.572], [6.1, 3.828, 23.575], [7.986, 1.789, 19.433], [4.347, 6.678, 21.561], [9.056, 9.661, 16.014], [6.103, 8.052, 19.771], [2.631, 0.642, 19.806], [6.092, 5.464, 19.922], [4.349, 4.151, 21.761], [4.349, 7.929, 23.148], [9.594, 0.23, 19.867], [4.514, 5.684, 17.862], [7.85, 2.681, 23.149], [6.192, 9.544, 18.294], [6.123, 4.2, 18.239], [4.349, 9.401, 21.762], [2.663, 5.441, 19.869], [2.672, 4.544, 17.953], [4.398, 6.928, 19.466], [9.601, 0.016, 22.049], [0.853, 9.403, 21.762], [2.6, 5.266, 22.048], [7.849, 4.153, 21.759], [7.765, 8.264, 17.868], [2.333, 4.198, 15.924], [9.728, 2.839, 19.542], [9.525, 5.594, 19.925], [1.699, 2.79, 18.158], [9.599, 1.384, 23.521], [0.848, 6.677, 21.564], [4.246, 3.182, 18.223], [9.256, 4.711, 13.774], [9.748, 3.436, 10.869], [9.462, 4.44, 18.3], [8.518, 1.493, 15.886], [0.156, 0.767, 17.541], [0.698, 8.422, 17.774], [2.624, 7.949, 19.304], [6.024, 4.644, 16.036], [1.771, 1.853, 16.092], [3.978, 3.742, 12.384], [7.097, 10.037, 12.317], [3.562, 1.934, 14.454], [6.363, 6.852, 16.399], [2.794, 10.403, 16.215], [8.259, 3.544, 14.938], [7.634, 10.339, 14.1], [7.642, 7.578, 14.843], [4.875, 0.497, 15.516]]}, "structure_after_r2SCAN": {"cell_angstrom": [10.5, 10.5, 29.0], "elements": "O O O O Si O O Si O O O Si O O Si O O Si O O O O O O O O O O Si O Si O Si O O Si O Si O O O O Si O Si O O Si O O Si Si Si O O Si O O O O O Si Si O Si Si O Si Si Si O O O O O O O O O O Hf Hf Hf Hf Hf O Hf O O Hf Hf O O O O O O O O Hf O O O Hf Hf O Hf O O Hf Hf O Hf O O Hf O O O O O O Hf O O Hf Hf Hf O O Hf Hf Hf O Hf O O O O O O O O O Mg Mg Mg Y O O O O Y O Mg O Y O O O O Y", "tags": "010000101011000010001100101101100111011101101010101010001111111000110110212121212221211122121222221122121221111222212111122112112111222211111221111111111111111111", "positions_angstrom": [[1.927, 1.31, 7.816], [7.082, 9.534, 15.772], [3.949, 4.829, 6.045], [0.362, 1.265, 5.695], [1.901, 1.433, 6.183], [4.692, 8.739, 5.561], [6.841, 2.269, 15.188], [2.369, 4.428, 6.175], [10.386, 1.002, 12.074], [0.579, 6.617, 7.618], [0.876, 7.07, 10.967], [5.428, 4.73, 12.035], [9.398, 4.539, 7.396], [5.057, 4.369, 8.245], [8.849, 8.543, 6.24], [2.846, 0.21, 5.669], [1.574, 6.796, 13.484], [0.757, 1.27, 8.932], [10.086, 7.746, 5.519], [2.122, 8.178, 6.04], [0.711, 1.768, 14.572], [6.36, 4.295, 13.27], [7.41, 8.107, 5.608], [7.438, 3.297, 8.621], [5.214, 2.371, 9.766], [5.612, 6.641, 6.854], [4.952, 7.916, 9.745], [3.239, 8.102, 11.744], [5.364, 5.053, 6.814], [11.048, 3.504, 12.656], [3.889, 2.253, 12.75], [6.166, 9.104, 7.679], [8.04, 3.655, 7.144], [2.406, 1.649, 12.444], [10.465, 5.077, 9.706], [9.074, 8.386, 9.372], [9.86, 1.13, 8.128], [0.27, 10.191, 11.234], [4.949, 1.202, 12.094], [0.606, 2.54, 9.822], [2.357, 2.89, 5.621], [8.846, 7.025, 10.082], [7.148, 3.761, 14.596], [6.804, 4.389, 6.333], [0.902, 1.986, 12.981], [1.598, 4.3, 7.63], [5.88, 8.754, 12.082], [5.981, 8.136, 6.371], [7.235, 0.878, 10.853], [1.528, 5.65, 5.42], [5.69, 1.1, 10.636], [9.491, 1.085, 6.541], [6.018, 3.662, 9.337], [8.904, 10.156, 6.089], [3.611, 9.394, 7.867], [0.962, 7.053, 6.101], [9.404, 5.336, 11.988], [0.915, 9.166, 12.272], [9.324, 9.513, 10.463], [1.056, 10.429, 9.851], [6.301, 4.529, 10.66], [8.497, 9.335, 14.866], [4.819, 7.8, 11.404], [8.875, 8.168, 7.814], [4.966, 9.235, 8.758], [0.256, 5.11, 8.134], [4.983, 6.27, 11.976], [10.051, 6.182, 10.851], [3.306, 9.262, 6.267], [1.744, 7.74, 12.207], [5.018, 10.452, 9.739], [8.444, 2.309, 6.32], [3.456, 6.885, 23.212], [6.906, 0.47, 19.647], [3.452, 1.636, 23.215], [3.417, 7.484, 15.717], [6.954, 9.326, 23.27], [8.632, 0.646, 17.64], [5.201, 1.676, 21.26], [8.693, 3.274, 17.355], [10.454, 5.514, 21.74], [5.204, 2.929, 22.844], [1.705, 8.178, 22.842], [1.984, 6.053, 15.394], [8.703, 8.178, 22.842], [5.664, 0.715, 17.418], [1.571, 7.195, 19.118], [8.425, 5.939, 17.558], [8.703, 1.678, 21.26], [1.704, 2.928, 22.843], [1.561, 1.772, 19.118], [3.454, 9.326, 23.274], [10.406, 8.362, 19.337], [1.705, 4.4, 21.454], [1.7, 1.677, 21.258], [3.454, 4.077, 23.272], [10.452, 6.882, 23.212], [8.701, 6.928, 21.258], [10.742, 5.126, 15.587], [3.432, 8.897, 17.0], [6.952, 6.885, 23.212], [10.454, 4.074, 23.266], [5.471, 8.447, 17.427], [3.456, 0.264, 21.745], [10.335, 9.752, 17.741], [6.954, 1.636, 23.215], [6.954, 5.514, 21.741], [7.075, 2.992, 19.386], [1.82, 5.914, 17.551], [8.719, 7.141, 19.189], [5.325, 1.75, 19.109], [8.703, 9.651, 21.454], [6.954, 0.265, 21.745], [10.454, 9.322, 23.266], [6.954, 4.076, 23.269], [8.842, 2.031, 19.131], [5.202, 6.926, 21.255], [9.775, 9.938, 15.674], [6.943, 8.285, 19.478], [3.475, 0.891, 19.526], [6.946, 5.702, 19.619], [5.204, 4.399, 21.455], [5.203, 8.177, 22.842], [10.416, 0.483, 19.576], [5.381, 5.899, 17.572], [8.704, 2.929, 22.843], [7.011, 9.756, 18.0], [6.977, 4.412, 17.931], [5.204, 9.649, 21.456], [3.529, 5.647, 19.576], [3.613, 4.736, 17.715], [5.246, 7.165, 19.175], [10.455, 0.264, 21.743], [1.708, 9.65, 21.456], [3.454, 5.514, 21.742], [8.703, 4.401, 21.453], [8.603, 8.485, 17.574], [3.146, 4.5, 15.698], [10.547, 3.098, 19.134], [10.414, 5.842, 19.506], [2.544, 3.043, 17.911], [10.454, 1.632, 23.215], [1.703, 6.925, 21.258], [5.122, 3.368, 17.902], [10.05, 4.812, 13.794], [10.058, 3.501, 11.024], [10.226, 4.739, 17.644], [9.118, 1.738, 15.611], [1.048, 0.926, 17.314], [1.472, 8.587, 17.408], [3.443, 8.175, 19.009], [6.856, 4.861, 15.74], [2.474, 2.04, 15.894], [4.126, 3.742, 12.115], [7.398, 9.927, 12.074], [4.121, 2.146, 14.326], [7.104, 7.067, 16.104], [3.521, 10.574, 15.944], [8.709, 3.529, 14.252], [8.209, 10.425, 13.706], [8.455, 7.757, 14.561], [5.534, 0.592, 15.191]]}, "run_times": ["melt and quench of 2 cells with the learned potential PET-MAD, 64 runs (162 atoms): 3,751 to 5,517 s each on 4 vCPUs (AMD EPYC).", "r²SCAN relaxation, 128 runs (162 atoms): 134 to 1,151 s each on 16 vCPUs (AMD EPYC, Intel Xeon).", "HSE06 single point, 4 runs (162 atoms): 426 to 586 s each on 16 vCPUs (AMD EPYC)."]}